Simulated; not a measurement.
{"formula": "TbAl", "space_group": "Pbcm", "property": "electric field gradients and quadrupole couplings", "method": {"name": "r²SCAN", "program": "our DFT code", "known_error": "In our tests on 74 crystals, 83 quadrupole couplings of various elements lay typically 10% from the measured ones, and within 25% four times in five, though small ones can be far off."}, "notes": ["The gradients are for atoms at rest. Vzz is the tensor's principal value of largest size. A coupling is the size of eQVzz/h, for the isotope's tabulated quadrupole moment Q (Stone, IAEA, INDC(NDS)-0833, 2021). A site's number counts its element's sites in the structure's order.", "In our tests on five metals of lanthanides with 4f in the core, each relaxed in both codes, our DFT code's and VASP's gradients at atoms other than the lanthanide and Pt differed by up to a quarter, and small ones and their asymmetries by more.", "Any hyperfine field from the 4f moments of Tb is left out.", "The remaining notes are on the crystal's structure and ground state.", "Tb is calculated as trivalent, with its 4f electrons held in the core, so their moment and levels are left out. Its PAW file is pslibrary's, regenerated with an added f projector that was set by agreement with VASP."], "caution": "Some of these results are doubtful; see the notes after them.", "structure": {"cell": {"a": 5.833, "b": 11.441, "c": 5.619}, "sites": [["Tb", "4d", 0.0955, 0.1665, 0.25], ["Tb", "4d", 0.3354, 0.4857, 0.25], ["Al", "4c", 0.5665, 0.25, 0], ["Al", "4d", 0.165, 0.9003, 0.25]], "relaxed_in": "r²SCAN", "starting_structure": "a calculated one from the Materials Project"}, "values": {"sites": {"Tb1": {"Vzz_1e21_V_per_m2": null}, "Tb2": {"Vzz_1e21_V_per_m2": null}, "Al1": {"Vzz_1e21_V_per_m2": 1.09, "asymmetry": 0.14, "Vzz_axis": "towards a neighbouring Al", "isotope": "27Al", "quadrupole_coupling_size_MHz": 3.87, "highest_NQR_line_MHz": 1.16}, "Al2": {"Vzz_1e21_V_per_m2": -1.54, "asymmetry": 0.48, "Vzz_axis": "at 83° to its shortest bond (to Al)", "isotope": "27Al", "quadrupole_coupling_size_MHz": 5.47, "highest_NQR_line_MHz": 1.58}}}, "ground_state": {"method": "r²SCAN", "program": "our DFT code", "energy_above_hull_meV_per_atom": 0, "magnetic_order_without_4f_moments": "none"}, "notes_on_the_results": {"notes": ["In 10²¹ V/m², Vzz comes out as +11.2 (asymmetry 0.88) at Tb1 and +11.6 (asymmetry 0.92) at Tb2. That isn't given as a value, since the 4f electrons are frozen as a round shell, which leaves out their own gradient.", "By Löwdin's projections, Al1's p orbital along the axis of Vzz holds 0.71 electrons, and the two across it 0.84 each on average; Al2's p orbital along the axis of Vzz holds 0.90 electrons, and the two across it 0.77 each on average. These counts move charge from anions to cations, so they compare only between sites with like neighbours, and to about 0.03 electron. In our tests an imbalance of under 0.2 electron followed the gradient poorly.", "Where the asymmetry is near 1, Vzz's sign and axis say little.", "The remaining notes are on the crystal's structure and ground state.", "Learned potentials relaxed some other structures of this formula and put them higher, and DFT didn't calculate them, so one may still be lower."]}, "run_times": {"this_property": ["Our DFT code, r²SCAN single point with electric field gradients, 2 runs (16 atoms): 9 s (216 k-points) and 13 s (540 k-points) on 16 vCPUs (AMD EPYC).", "Our DFT code, r²SCAN single point (16 atoms, 216 k-points): 12 s on 16 vCPUs (AMD EPYC).", "Together these used 9.1 vCPU-minutes."]}}